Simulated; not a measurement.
{"series": "surface segregation, as the crystal changes (dopant: C; its sublattice: anion sites; face: (111)B-2×2; cover: none)", "what_changes": "the crystal", "about": "These values are gathered from the members' own records, and the series may have further members that aren't given here. A pair of members is compared in the methods that have both. The methods disagree on it if two put it in opposite orders, each by more than any stated margin, and it's otherwise too close to tell if one is within that margin. Signs are counted likewise. A percentage is null where the mean size is within the margin. Agreement between methods doesn't show that they're right.", "quantities": [{"quantity": "the segregation energy from a deep layer to the lowest site in the outermost layer of the atoms that it replaces, with any cover left in place, in eV", "methods_and_checks": ["Plane-wave PAW DFT on slabs in the DFT code, with no zero-point terms. The structures were relaxed with r²SCAN+rVV10, and any other method is a single point on those. This sort of step missed our check against measurements. Against 6 measured segregation enthalpies on Si(001) and Ge(001), r²SCAN+rVV10 was off by 0.29 eV on average (53% of their mean size), and too low in 4. On the same structures the error was 0.30 eV (53%) in HSE06-D3(BJ), 0.26 eV (47%) in rev-vdW-DF2, 0.28 eV (51%) in RPBE. Of 9 differences over 0.3 eV between those cases, r²SCAN+rVV10 had the right sign in 8, and was off by 0.39 eV (72%) on average. The references are all one laboratory's, from growth that may not have reached equilibrium, and no compound was checked. RPBE has no dispersion term, so can put a state that dispersion binds, as it does a large adsorbed molecule, far too high. The methods' agreement is therefore also counted without it. "], "members": [{"member": "GaAs", "r²SCAN+rVV10": 0.26, "HSE06-D3(BJ)": -0.11, "rev-vdW-DF2": 0.72, "RPBE": 0.74}, {"member": "InAs", "r²SCAN+rVV10": -0.48, "HSE06-D3(BJ)": -0.88, "rev-vdW-DF2": -0.07, "RPBE": -0.08}], "agreement": {"margin": 0.03, "all methods but RPBE": {"on_each_member's_sign": {"agree": 1, "disagree": 1}, "on_each_pair's_order": {"agree": 1, "disagree": 0}}, "all methods": {"on_each_member's_sign": {"agree": 1, "disagree": 1}, "on_each_pair's_order": {"agree": 1, "disagree": 0}}, "HSE06-D3(BJ) against r²SCAN+rVV10": {"on_each_member's_sign": {"agree": 1, "disagree": 1}, "on_each_pair's_order": {"agree": 1, "disagree": 0}, "mean_difference": -0.385, "mean_absolute_difference_as_percent_of_the_mean_size": 104.1, "mean_absolute_difference_in_changes_between_members_as_percent_of_their_mean_size": 4.1}, "rev-vdW-DF2 against r²SCAN+rVV10": {"on_each_member's_sign": {"agree": 2, "disagree": 0}, "on_each_pair's_order": {"agree": 1, "disagree": 0}, "mean_difference": 0.435, "mean_absolute_difference_as_percent_of_the_mean_size": 117.6, "mean_absolute_difference_in_changes_between_members_as_percent_of_their_mean_size": 6.8}, "RPBE against r²SCAN+rVV10": {"on_each_member's_sign": {"agree": 2, "disagree": 0}, "on_each_pair's_order": {"agree": 1, "disagree": 0}, "mean_difference": 0.44, "mean_absolute_difference_as_percent_of_the_mean_size": 118.9, "mean_absolute_difference_in_changes_between_members_as_percent_of_their_mean_size": 10.8}}}, {"quantity": "the segregation energy from a deep layer to the lowest site in the second outermost layer of the atoms that it replaces, with any cover left in place, in eV", "methods_and_checks": ["Plane-wave PAW DFT on slabs in the DFT code, with no zero-point terms. The structures were relaxed with r²SCAN+rVV10, and any other method is a single point on those. This sort of step missed our check against measurements. Against 6 measured segregation enthalpies on Si(001) and Ge(001), r²SCAN+rVV10 was off by 0.29 eV on average (53% of their mean size), and too low in 4. On the same structures the error was 0.30 eV (53%) in HSE06-D3(BJ), 0.26 eV (47%) in rev-vdW-DF2, 0.28 eV (51%) in RPBE. Of 9 differences over 0.3 eV between those cases, r²SCAN+rVV10 had the right sign in 8, and was off by 0.39 eV (72%) on average. The references are all one laboratory's, from growth that may not have reached equilibrium, and no compound was checked. RPBE has no dispersion term, so can put a state that dispersion binds, as it does a large adsorbed molecule, far too high. The methods' agreement is therefore also counted without it. "], "members": [{"member": "GaAs", "r²SCAN+rVV10": 0.11, "HSE06-D3(BJ)": 0.08, "rev-vdW-DF2": 0.11, "RPBE": 0.06}, {"member": "InAs", "r²SCAN+rVV10": 0.03, "HSE06-D3(BJ)": 0.01, "rev-vdW-DF2": 0.03, "RPBE": -0.05}], "agreement": {"margin": 0.03, "all methods but RPBE": {"on_each_member's_sign": {"agree": 1, "disagree": 0, "too_close_to_tell": 1}, "on_each_pair's_order": {"agree": 1, "disagree": 0}}, "all methods": {"on_each_member's_sign": {"agree": 1, "disagree": 0, "too_close_to_tell": 1}, "on_each_pair's_order": {"agree": 1, "disagree": 0}}, "HSE06-D3(BJ) against r²SCAN+rVV10": {"on_each_member's_sign": {"agree": 1, "disagree": 0, "too_close_to_tell": 1}, "on_each_pair's_order": {"agree": 1, "disagree": 0}, "mean_difference": -0.025, "mean_absolute_difference_as_percent_of_the_mean_size": 35.7, "mean_absolute_difference_in_changes_between_members_as_percent_of_their_mean_size": 12.5}, "rev-vdW-DF2 against r²SCAN+rVV10": {"on_each_member's_sign": {"agree": 1, "disagree": 0, "too_close_to_tell": 1}, "on_each_pair's_order": {"agree": 1, "disagree": 0}, "mean_difference": 0.0, "mean_absolute_difference_as_percent_of_the_mean_size": 0.0, "mean_absolute_difference_in_changes_between_members_as_percent_of_their_mean_size": 0.0}, "RPBE against r²SCAN+rVV10": {"on_each_member's_sign": {"agree": 1, "disagree": 0, "too_close_to_tell": 1}, "on_each_pair's_order": {"agree": 1, "disagree": 0}, "mean_difference": -0.065, "mean_absolute_difference_as_percent_of_the_mean_size": 92.9, "mean_absolute_difference_in_changes_between_members_as_percent_of_their_mean_size": 37.5}}}]}